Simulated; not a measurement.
{"material": "amorphous SiO₂/largely crystalline HfO₂ with an oxide layer of 75% Ti and 25% Yb", "family": "dipole layers between amorphous silica and largely crystalline hafnia", "design": {"dopant": "Ti", "codopant": "Yb", "share": 25}, "added_cations_1e14_per_cm2": {"Ti": 5.44, "Yb": 1.81}, "method": "Learned potentials made this structure. NEP89 quenched the two films, and PET-MAD relaxed them, and then, with every mass set to 25 u, melted the middle of the stack at 5000 K, held it at 3200 K for 4.5 ps, cooled it to 1400 K in 9 ps and then to 100 K, and relaxed it. r²SCAN in VASP at 420 eV (PAW, Γ point, dipole correction) then relaxed it for up to 12 steps, towards 0.12 eV/Å. Atoms tagged 0 stayed where the potentials put them, and those tagged 2 moved as one body. A threshold shift is the vacuum step of a blank, which is the same stack with a layer of HfO₂, less this stack's. The learned potential is poor for open 4f shells, so it melted Lu in place of Yb, and only the DFT relaxation tells the two apart. There Yb is trivalent, with its 4f electrons held in the core, so their levels are left out of the gap. Our DFT code has no PAW file of Eu, Gd or Yb with 4f in the core, so VASP calculated these cells. The undoped ones are our DFT code's.", "check_against_measurements": "This method missed its check: for six elements, differences between mean shifts were 0.32 V off, where 0.25 was allowed and predicting no change gives 0.44. That supports a large change's direction, and not its size. The other quantities are unchecked. Measured with Ti alone, in other stacks: about +0.25 V for 1 nm of its oxide (Maeng et al., Applied Physics Letters 96, 082905, 2010). No measured shift was compared for Yb.", "limits": "There is no silicon channel, gate metal or fixed charge, and the layer was put at the interface by hand. The potentials have no explicit long-range electrostatics. PET-MAD's energies favour large dipoles more than r²SCAN's do, so it probably exaggerates differences between layers. The slab's free faces can set its gap. The melt's height is fixed by an assumed volume for each oxide, which the added thickness mostly repeats.", "note": "This is one small glass. Its step scatters from glass to glass by 0.6 to 1.2 V, depending on the layer, so only the mean of many is a prediction. A state's shares are of its weight inside VASP's PAW spheres, and another division would give other shares.", "zero_of_the_shifts": "The blank only adds HfO₂ to HfO₂, which should shift nothing, yet its vacuum step lies 0.26 ± 0.05 V from that of the stack with no layer, for an unknown cause. So the zero of these shifts is unsure by about that much, and those from the blank were mostly more negative than the measured ones. This layer's mean shift is negative from the blank and positive from the stack with no layer, so the calculation doesn't show which way it moves a threshold.", "threshold_shift_of_all_cells_V": {"mean": -0.087, "standard_error": 0.07, "cells": 126, "mean_from_the_stack_with_no_layer": 0.182}, "r2SCAN": {"vacuum_step_hafnia_less_silica_eV": -1.658, "slab_gap_eV": 3.101, "highest_filled_state_shares": {"O": 0.85, "Si": 0.0, "Hf": 0.06, "Ti": 0.01, "Yb": 0.07}, "lowest_empty_state_shares": {"O": 0.08, "Si": 0.0, "Hf": 0.04, "Ti": 0.89, "Yb": 0.0}, "threshold_shift_V": 0.774, "largest_force_left_eV_per_angstrom": 0.118, "dopants": {"Ti": {"effective_coordination_number": 4.4, "oxygen_bond_angstrom": 1.876, "share_of_its_oxygens_on_Si": 0.29, "share_of_its_oxygens_on_Hf": 0.54}, "Yb": {"effective_coordination_number": 4.88, "oxygen_bond_angstrom": 2.184, "share_of_its_oxygens_on_Si": 0.33, "share_of_its_oxygens_on_Hf": 0.56}}, "Si_O_Si_bridges": 44, "oxygens_on_one_Si": 8, "O_O_bonds": 0}, "structure_from_the_learned_potentials": {"cell_angstrom": [10.5, 10.5, 29.0], "elements": "O Si O O O O Si O O O Si O O Si O O Si Si Si O O Si O O O Si Si O Si O O O Si O O Si Si O O Si O Si O Si O O O O Si Si O O Si O O Si O O Si O O O O O O O Si O O O Si O O O Hf O O O O O Hf O O Hf O O Hf O O O Hf O O O Hf O O O Hf O Hf O O O O O O O O O O O Hf O O Hf Hf Hf O O Hf O O Hf Hf Hf Hf Hf Hf Hf O O O Hf Hf Hf O O O O O O Hf O O O Ti Ti Ti O O Yb Ti O Yb O O O O O O O O O O Ti Ti", "tags": "01001000101100110111010010110011010010011000100000010010000101110110111111221222111211221221211221211122211212222211212222212122211111112111121211111111111111111111111", "positions_angstrom": [[7.891, 5.193, 6.396], [9.276, 1.993, 10.655], [6.822, 0.282, 8.126], [1.609, 0.13, 8.076], [1.991, 1.509, 10.304], [0.536, 1.276, 5.955], [8.693, 3.921, 7.06], [8.406, 7.182, 8.097], [3.564, 9.043, 12.063], [0.491, 7.145, 7.99], [8.645, 4.747, 10.134], [7.838, 1.771, 9.946], [2.058, 3.404, 5.446], [9.74, 7.282, 9.036], [9.48, 6.14, 10.214], [7.089, 8.964, 9.996], [4.563, 2.6, 8.334], [2.59, 7.853, 11.581], [2.376, 5.047, 11.408], [7.146, 5.041, 10.533], [5.439, 8.671, 7.829], [10.163, 1.368, 13.605], [3.94, 5.146, 5.307], [1.858, 6.798, 5.716], [2.745, 5.128, 9.821], [4.308, 0.776, 6.006], [5.943, 5.931, 11.157], [9.642, 1.284, 12.041], [6.03, 9.64, 8.98], [7.02, 7.79, 5.923], [6.056, 9.886, 12.235], [1.056, 7.907, 14.977], [7.302, 1.797, 8.392], [9.954, 8.452, 10.072], [4.41, 7.724, 5.561], [0.564, 7.515, 6.393], [7.081, 8.769, 11.624], [9.622, 7.086, 5.765], [4.414, 2.258, 5.257], [3.232, 2.217, 11.054], [3.662, 6.614, 15.192], [1.221, 1.483, 8.878], [6.127, 2.892, 8.432], [3.434, 6.524, 6.043], [0.842, 5.312, 11.636], [3.928, 3.719, 7.38], [5.436, 10.142, 5.648], [4.317, 1.161, 7.598], [8.194, 6.815, 6.517], [3.628, 3.622, 5.791], [8.135, 2.38, 7.108], [1.095, 8.084, 12.138], [0.884, 2.815, 6.375], [3.536, 6.479, 7.653], [10.196, 1.582, 9.386], [1.424, 10.497, 6.454], [8.848, 4.271, 8.621], [2.868, 0.084, 5.718], [5.616, 8.594, 6.212], [9.298, 3.599, 11.099], [0.703, 9.109, 6.136], [6.465, 7.288, 11.875], [4.151, 2.712, 9.854], [4.821, 10.171, 9.947], [10.112, 3.799, 6.287], [2.809, 3.529, 11.908], [3.532, 6.438, 9.26], [1.507, 2.741, 7.891], [5.036, 6.35, 9.869], [8.555, 8.83, 12.257], [4.603, 10.182, 11.573], [2.76, 7.713, 9.952], [4.268, 0.408, 17.935], [5.346, 7.882, 17.782], [10.046, 0.622, 22.213], [8.298, 10.006, 21.926], [0.47, 0.027, 13.934], [6.546, 9.684, 23.738], [8.297, 7.283, 21.734], [8.293, 2.033, 21.727], [1.619, 6.139, 15.651], [1.998, 4.893, 14.06], [9.941, 1.147, 19.996], [4.795, 8.537, 23.316], [10.11, 6.389, 20.015], [0.834, 9.038, 18.981], [1.294, 8.539, 23.319], [1.294, 4.76, 21.929], [1.762, 6.39, 17.74], [4.795, 10.007, 21.924], [8.294, 3.284, 23.313], [4.763, 5.27, 18.216], [8.296, 4.758, 21.927], [2.305, 4.018, 16.44], [8.348, 7.094, 19.413], [3.046, 1.992, 23.683], [3.05, 7.243, 23.691], [7.307, 8.101, 15.495], [6.545, 5.872, 22.218], [7.449, 3.945, 16.278], [9.848, 10.268, 18.281], [8.548, 8.959, 18.994], [4.793, 4.759, 21.928], [6.542, 7.244, 23.686], [6.544, 1.992, 23.681], [2.984, 5.927, 20.053], [10.11, 9.777, 16.417], [4.791, 7.284, 21.731], [2.959, 0.636, 20.112], [4.793, 2.033, 21.727], [10.041, 1.99, 23.686], [1.294, 10.008, 21.926], [3.044, 0.622, 22.212], [1.292, 7.286, 21.737], [6.038, 5.92, 14.84], [8.046, 2.137, 19.589], [8.296, 8.536, 23.317], [7.619, 2.009, 16.041], [3.044, 9.685, 23.739], [1.291, 2.035, 21.729], [4.794, 3.284, 23.313], [10.047, 9.683, 23.742], [10.042, 7.241, 23.695], [5.434, 7.764, 15.804], [10.044, 5.874, 22.221], [1.395, 2.116, 19.648], [1.293, 3.286, 23.315], [6.547, 0.621, 22.211], [3.044, 5.874, 22.22], [4.802, 1.584, 19.484], [2.876, 1.361, 15.222], [0.705, 2.619, 13.842], [3.356, 2.985, 19.33], [6.777, 4.669, 18.041], [4.721, 7.0, 19.393], [2.726, 4.591, 18.313], [6.544, 4.432, 23.741], [6.552, 6.251, 20.005], [3.207, 8.433, 19.425], [4.247, 3.65, 14.547], [7.974, 6.276, 17.628], [10.044, 4.431, 23.743], [1.404, 7.248, 19.568], [3.043, 4.432, 23.743], [5.842, 1.3, 15.814], [1.255, 0.863, 18.116], [4.254, 0.402, 15.97], [9.858, 7.586, 11.828], [4.51, 5.352, 13.993], [8.849, 1.71, 14.526], [3.996, 1.135, 11.987], [8.214, 6.299, 15.2], [2.592, 9.952, 18.441], [8.516, 1.336, 17.739], [10.447, 4.612, 13.346], [6.575, 0.808, 20.146], [3.138, 6.37, 12.138], [4.681, 9.444, 15.079], [5.286, 5.038, 12.316], [10.249, 5.47, 15.351], [2.536, 9.563, 16.667], [9.136, 6.33, 13.045], [8.182, 4.046, 19.316], [6.175, 2.711, 18.516], [0.986, 3.874, 19.006], [1.056, 9.605, 15.402], [2.519, 3.152, 14.816]]}, "structure_after_r2SCAN": {"cell_angstrom": [10.5, 10.5, 29.0], "elements": "O Si O O O O Si O O O Si O O Si O O Si Si Si O O Si O O O Si Si O Si O O O Si O O Si Si O O Si O Si O Si O O O O Si Si O O Si O O Si O O Si O O O O O O O Si O O O Si O O O Hf O O O O O Hf O O Hf O O Hf O O O Hf O O O Hf O O O Hf O Hf O O O O O O O O O O O Hf O O Hf Hf Hf O O Hf O O Hf Hf Hf Hf Hf Hf Hf O O O Hf Hf Hf O O O O O O Hf O O O Ti Ti Ti O O Yb Ti O Yb O O O O O O O O O O Ti Ti", "tags": "01001000101100110111010010110011010010011000100000010010000101110110111111221222111211221221211221211122211212222211212222212122211111112111121211111111111111111111111", "positions_angstrom": [[7.891, 5.193, 6.396], [9.274, 1.955, 10.624], [6.822, 0.282, 8.126], [1.609, 0.13, 8.076], [1.971, 1.509, 10.312], [0.536, 1.276, 5.955], [8.693, 3.921, 7.06], [8.406, 7.182, 8.097], [3.566, 9.011, 12.046], [0.491, 7.145, 7.99], [8.673, 4.737, 10.137], [7.825, 1.77, 9.946], [2.058, 3.404, 5.446], [9.74, 7.282, 9.036], [9.507, 6.132, 10.21], [7.074, 8.945, 10.005], [4.563, 2.6, 8.334], [2.595, 7.823, 11.56], [2.407, 5.009, 11.391], [7.183, 5.035, 10.56], [5.439, 8.671, 7.829], [10.171, 1.198, 13.523], [3.94, 5.146, 5.307], [1.858, 6.798, 5.716], [2.81, 5.088, 9.813], [4.308, 0.776, 6.006], [5.952, 5.912, 11.137], [9.642, 1.185, 11.969], [6.03, 9.64, 8.98], [7.02, 7.79, 5.923], [6.051, 9.87, 12.242], [1.047, 7.644, 14.823], [7.302, 1.797, 8.392], [9.916, 8.46, 10.073], [4.41, 7.724, 5.561], [0.564, 7.515, 6.393], [7.068, 8.747, 11.633], [9.622, 7.086, 5.765], [4.414, 2.258, 5.257], [3.238, 2.181, 11.047], [3.673, 6.398, 15.18], [1.221, 1.483, 8.878], [6.127, 2.892, 8.432], [3.434, 6.524, 6.043], [0.861, 5.234, 11.566], [3.928, 3.719, 7.38], [5.436, 10.142, 5.648], [4.317, 1.161, 7.598], [8.194, 6.815, 6.517], [3.628, 3.622, 5.791], [8.135, 2.38, 7.108], [1.098, 8.066, 12.092], [0.884, 2.815, 6.375], [3.536, 6.479, 7.653], [10.183, 1.582, 9.343], [1.424, 10.497, 6.454], [8.848, 4.271, 8.621], [2.868, 0.084, 5.718], [5.616, 8.594, 6.212], [9.318, 3.562, 11.094], [0.703, 9.109, 6.136], [6.447, 7.264, 11.884], [4.162, 2.67, 9.856], [4.822, 10.17, 9.945], [10.112, 3.799, 6.287], [2.837, 3.494, 11.9], [3.561, 6.416, 9.249], [1.507, 2.741, 7.891], [5.076, 6.339, 9.835], [8.539, 8.805, 12.28], [4.6, 10.157, 11.57], [2.781, 7.685, 9.936], [4.221, 0.134, 17.795], [5.361, 7.662, 17.738], [9.972, 0.334, 22.05], [8.224, 9.718, 21.763], [0.478, -0.148, 13.832], [6.472, 9.396, 23.574], [8.223, 6.994, 21.571], [8.22, 1.745, 21.563], [1.607, 5.911, 15.568], [1.99, 4.731, 13.968], [9.873, 0.846, 19.85], [4.721, 8.249, 23.152], [10.048, 6.108, 19.869], [0.793, 8.766, 18.826], [1.22, 8.25, 23.155], [1.22, 4.472, 21.765], [1.701, 6.122, 17.634], [4.721, 9.719, 21.76], [8.221, 2.996, 23.149], [4.697, 5.015, 18.086], [8.222, 4.47, 21.763], [2.306, 3.804, 16.319], [8.284, 6.795, 19.287], [2.972, 1.703, 23.519], [2.976, 6.955, 23.528], [7.303, 7.946, 15.462], [6.471, 5.583, 22.054], [7.408, 3.636, 16.177], [9.794, 9.975, 18.132], [8.544, 8.642, 18.867], [4.719, 4.471, 21.764], [6.468, 6.955, 23.522], [6.47, 1.704, 23.517], [2.909, 5.646, 19.92], [10.056, 9.458, 16.283], [4.717, 6.996, 21.568], [2.888, 0.347, 19.962], [4.719, 1.745, 21.563], [9.968, 1.702, 23.522], [1.221, 9.72, 21.762], [2.971, 0.334, 22.048], [1.218, 6.998, 21.573], [6.082, 5.73, 14.84], [7.97, 1.838, 19.438], [8.223, 8.248, 23.154], [7.591, 1.724, 15.917], [2.97, 9.396, 23.575], [1.218, 1.747, 21.565], [4.72, 2.996, 23.149], [9.973, 9.395, 23.578], [9.968, 6.953, 23.531], [5.449, 7.557, 15.767], [9.971, 5.586, 22.057], [1.33, 1.831, 19.489], [1.219, 2.998, 23.151], [6.473, 0.333, 22.047], [2.97, 5.586, 22.056], [4.737, 1.3, 19.332], [2.884, 1.186, 15.086], [0.687, 2.467, 13.75], [3.286, 2.686, 19.161], [6.71, 4.372, 17.902], [4.667, 6.715, 19.267], [2.664, 4.319, 18.203], [6.47, 4.144, 23.577], [6.488, 5.946, 19.875], [3.14, 8.133, 19.268], [4.271, 3.469, 14.455], [7.908, 5.986, 17.504], [9.97, 4.143, 23.579], [1.338, 6.984, 19.43], [2.969, 4.144, 23.579], [5.807, 1.063, 15.677], [1.178, 0.596, 17.96], [4.22, 0.168, 15.833], [9.848, 7.574, 11.823], [4.539, 5.187, 13.976], [8.858, 1.475, 14.453], [3.987, 1.104, 11.988], [8.233, 6.155, 15.171], [2.532, 9.677, 18.303], [8.442, 1.019, 17.61], [10.44, 4.487, 13.229], [6.497, 0.517, 19.999], [3.124, 6.343, 12.127], [4.653, 9.18, 14.981], [5.258, 4.993, 12.257], [10.245, 5.254, 15.275], [2.489, 9.326, 16.508], [9.167, 6.248, 12.995], [8.107, 3.737, 19.17], [6.092, 2.44, 18.397], [0.929, 3.586, 18.857], [1.017, 9.343, 15.267], [2.517, 2.967, 14.676]]}, "run_times": ["melt and quench of 2 cells with the learned potential PET-MAD, 64 runs (167 atoms): 2,597 to 5,814 s each on 4 vCPUs (AMD EPYC, Intel Xeon).", "r²SCAN relaxation in VASP, 128 runs (167 atoms): 1,083 to 16,173 s each on 16 vCPUs (AMD EPYC, Intel Xeon).", "HSE06 single point in VASP, 4 runs (167 atoms): 1,856 to 2,210 s each on 16 vCPUs (AMD EPYC, Intel Xeon)."]}